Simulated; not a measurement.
{"material": "amorphous Ni₅₀B₃₅Ta₁₅", "nominal_atomic_percent": {"B": 35.0, "Ni": 50.0, "Ta": 15.0}, "how_its_cells_were_made": "The learned potential PET-MAD-S 1.6 cooled 6 melts of about 100 atoms (starting temperature 3500 to 4000 K) at 98 to 110 K/ps, with its pressure corrected to DFT's, to 45% of their starting temperature, and then to 300 K in a few ps. VASP, in r²SCAN at one k-point, without spin, then relaxed each glass's atoms and volume at 0 K. So fast a quench leaves more disorder than a real glass has, and the composition may really crystallise or unmix.", "cell": "Number 5 of 6. One cell's values scatter about the glass's.", "atoms_in_the_cell": {"B": 35, "Ni": 50, "Ta": 15}, "structure": {"method": "A learned potential's quench, relaxed in r²SCAN by VASP.", "cubic_cell_side_angstrom": 10.004, "positions_angstrom": {"B": [[7.0, 7.42, 7.98], [7.56, 3.9, 7.37], [6.83, 1.06, 1.22], [0.2, 5.51, 6.05], [5.24, 0.53, 6.77], [6.95, 8.9, 4.66], [2.33, 8.94, 0.56], [2.61, 8.8, 4.89], [2.34, 6.93, 7.46], [3.99, 1.37, 0.38], [5.85, 6.63, 9.08], [8.26, 9.08, 3.33], [4.12, 5.53, 6.47], [1.5, 5.33, 4.86], [8.13, 2.95, 6.07], [9.79, 9.03, 7.0], [0.84, 7.92, 0.91], [2.54, 6.03, 3.65], [9.38, 0.49, 9.6], [5.43, 0.3, 0.52], [6.77, 5.25, 3.25], [6.4, 3.84, 8.62], [2.3, 0.7, 0.48], [9.26, 4.3, 0.95], [2.18, 0.35, 4.05], [3.17, 5.32, 0.44], [0.63, 2.11, 3.7], [5.16, 4.22, 5.82], [3.71, 9.38, 3.62], [5.72, 6.92, 2.77], [0.87, 7.84, 7.61], [2.27, 8.47, 6.62], [9.78, 4.53, 9.28], [3.57, 2.96, 3.16], [8.51, 1.5, 0.77]], "Ni": [[5.02, 9.17, 5.16], [8.21, 3.16, 9.27], [2.23, 2.26, 4.76], [0.07, 0.04, 3.41], [5.41, 5.94, 4.76], [9.54, 2.67, 2.18], [2.84, 1.89, 8.91], [2.02, 1.59, 2.36], [6.71, 7.49, 6.0], [8.16, 9.35, 1.19], [1.04, 9.98, 5.68], [7.56, 7.2, 3.74], [9.28, 1.63, 5.01], [6.32, 8.57, 9.61], [0.18, 3.83, 4.86], [1.91, 4.42, 9.19], [2.15, 4.91, 6.78], [5.99, 5.46, 7.31], [3.77, 5.96, 8.53], [2.03, 7.33, 9.44], [1.91, 8.72, 2.73], [0.47, 5.99, 8.09], [2.01, 6.5, 1.77], [2.96, 6.87, 5.48], [4.74, 0.31, 8.64], [6.94, 9.51, 7.19], [5.13, 1.98, 2.04], [5.67, 2.38, 9.77], [7.94, 3.29, 3.99], [4.19, 1.18, 3.93], [5.38, 4.88, 9.95], [9.86, 6.15, 0.48], [5.56, 3.46, 4.02], [3.93, 7.48, 3.39], [9.52, 7.72, 2.29], [3.71, 9.86, 1.66], [7.93, 1.09, 2.85], [3.32, 3.28, 0.91], [8.69, 9.3, 5.39], [9.04, 7.16, 6.63], [7.99, 5.65, 8.7], [8.93, 5.28, 2.77], [7.38, 0.67, 9.3], [9.64, 3.86, 7.35], [0.53, 9.87, 1.07], [6.56, 2.07, 7.43], [4.52, 2.29, 5.91], [3.25, 0.31, 6.61], [3.4, 4.43, 4.73], [1.49, 2.26, 7.01]], "Ta": [[9.08, 1.18, 7.41], [7.26, 6.5, 1.17], [0.42, 7.38, 4.52], [6.7, 1.24, 4.98], [0.62, 2.41, 9.94], [4.46, 5.05, 2.37], [7.1, 3.5, 1.65], [1.45, 9.88, 8.48], [1.51, 4.21, 2.61], [8.99, 8.24, 9.04], [4.14, 3.57, 7.9], [7.89, 5.23, 5.47], [4.6, 8.06, 7.46], [5.99, 9.23, 2.57], [4.35, 7.41, 0.74]]}}, "density": {"method": "The volume that VASP's r²SCAN gave after the learned potential's quench.", "known_error": "Against 31 measured amorphous metals it was 3% high on average, and its root-mean-square error in a change was 9%.", "g_per_cm3": 10.0}, "resistivity": {"method": "Calculated by the Kubo–Greenwood formula, in r²SCAN without spin, by our plane-wave PAW DFT code, at 500 eV on a shifted 3×3×3 mesh. The formula's delta function is broadened to a half-width of 0.1 eV at 1/e of its height. The conductivity is averaged over the axes. The structure is VASP's relaxed one, with no thermal motion, so the temperature enters only by the Fermi function. Spin–orbit coupling, localisation beyond the cell, and a real sample's impurities, voids and surfaces are left out.", "known_error": "It narrowly missed our bar on 93 measured amorphous metals with under 40% of Mn, Fe and Co. It was about 10% low on average, and the root-mean-square error of the logarithm was 26% (32% among films), against 53% for one constant. By a split made afterwards, the 71 that are based on transition metals give 21% against 28%, with 83% of clearly different pairs in the right order, where our bar is 85%. All ten that measure over 300 µΩ cm came out at 0.4 to 0.7 of that. Only one of the 93 held nitrogen, and none was a boride or phosphide of an early transition metal.", "at_300_k_microohm_cm": 173.0, "at_other_broadenings_microohm_cm": {"0.05 eV": 179.0, "0.2 eV": 166.0, "0.4 eV": 165.0}, "notes_on_the_results": {"cautions": ["Among the checked alloys that were calculated at 100 to 200 µΩ cm, one constant did as well as this method (22%), so a small difference from another such alloy may not be real."]}}, "density_of_states": {"method": "Our sums over the same levels, in r²SCAN without spin, by our plane-wave PAW DFT code, each broadened by exp(−x²/s²) with s = 0.15 eV, and counting both spins.", "known_error": "It wasn't checked against measurements. A measured Sommerfeld coefficient is larger than the bare one, by the electrons' coupling to vibrations and spins.", "at_the_fermi_level_per_ev_and_atom": 0.51}, "run_times": ["r²SCAN ground state and Kubo–Greenwood sums in our DFT code (100 atoms): 144 s on 16 vCPUs (AMD EPYC)."]}